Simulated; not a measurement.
{"material": "amorphous SiO₂/largely crystalline HfO₂ with an oxide layer of U, at 10.9×10¹⁴ cations/cm²", "family": "thinner and thicker dipole layers between amorphous silica and largely crystalline hafnia", "design": {"dopant": "U", "codopant": null, "share": 50, "cations": 12}, "added_cations_1e14_per_cm2": {"U": 10.88}, "method": "Learned potentials made this structure. NEP89 quenched the two films, and PET-MAD relaxed them, and then, with every mass set to 25 u, melted the middle of the stack at 5000 K, held it at 3200 K for 4.5 ps, cooled it to 1400 K in 9 ps and then to 100 K, and relaxed it. r²SCAN at 500 eV (PAW, Γ point, dipole correction) then relaxed it for up to 12 steps, towards 0.12 eV/Å. Atoms tagged 0 stayed where the potentials put them, and those tagged 2 moved as one body. The undoped stacks' and crystalline oxides' values were calculated beforehand in the DFT code, with the same PAW files. A threshold shift is the vacuum step of a blank, which is the same stack with a layer of HfO₂, less this stack's. The blank's layer has as many cations as this one. What HSE06 adds to the blank is taken from a blank with eight. No cell was tested for whether bonds still join the silica to the hafnia.", "check_against_measurements": "At this dose the method failed its check. With La, Al and Y, mean shifts from the blank were 0.37 V off, where predicting no shift gives 0.29, though the three came out in the measured order. From the stack with no layer, which wasn't the check's zero, they were 0.20 V off. The measured values were interpolated or scaled from other doses, and the other elements and quantities are unchecked at this one. No measured shift was compared for U.", "limits": "There is no silicon channel, gate metal or fixed charge, and the layer was put at the interface by hand. The potentials have no explicit long-range electrostatics. PET-MAD's energies favour large dipoles more than r²SCAN's do, so it probably exaggerates differences between layers. The slab's free faces can set its gap. The melt's height is fixed by an assumed volume for each oxide, which the added thickness mostly repeats.", "note": "This is one small glass. Its step scatters from glass to glass by 0.6 to 1.2 V, depending on the layer, so only the mean of many is a prediction. A state's shares are as the DFT code divides it among the atoms, and another division would give other shares.", "zero_of_the_shifts": "The blank only adds HfO₂ to HfO₂, which should shift nothing, yet its vacuum step lies 0.41 ± 0.05 V from that of the stack with no layer, for an unknown cause. So the zero of these shifts is unsure by about that much, and those from the blank were mostly more negative than the measured ones. This layer's mean shift is negative from the blank and positive from the stack with no layer, so the calculation doesn't show which way it moves a threshold.", "threshold_shift_of_all_cells_V": {"mean": -0.301, "standard_error": 0.068, "cells": 117, "mean_from_the_stack_with_no_layer": 0.096}, "r2SCAN": {"vacuum_step_hafnia_less_silica_eV": -0.405, "slab_gap_eV": 1.0, "highest_filled_state_shares": {"Si": 0.0, "O": 0.95, "Hf": 0.05, "U": 0.0}, "lowest_empty_state_shares": {"Si": 0.0, "O": 0.08, "Hf": 0.0, "U": 0.92}, "threshold_shift_V": -1.209, "largest_force_left_eV_per_angstrom": 0.094, "dopants": {"U": {"effective_coordination_number": 4.27, "oxygen_bond_angstrom": 1.987, "share_of_its_oxygens_on_Si": 0.21, "share_of_its_oxygens_on_Hf": 0.48}}, "Si_O_Si_bridges": 40, "oxygens_on_one_Si": 16, "O_O_bonds": 0}, "structure_from_the_learned_potentials": {"cell_angstrom": [10.5, 10.5, 33.0], "elements": "Si O Si O O Si Si O Si O O O O Si O Si O O O O Si O Si O O Si Si Si O O O O Si O O Si O O O Si O O O Si O Si O O O O O O O Si Si O O O O O O O Si Si Si O Si O O Si O O Hf Hf Hf Hf Hf O O O Hf Hf O Hf Hf O O O O O O Hf O O O O O O Hf Hf O Hf O O O O O O Hf O O O Hf O Hf O Hf Hf O O O O O Hf O Hf O O O O O Hf Hf O Hf Hf O O O O O O O O O O O O O U O U O O O O U O U O O U O O U O O O U O O O U O O O O O U U O O O O O O U U O O O O", "tags": "111100101001000000000101111000010101001010100010101100110001111111110011222122222111221121121212111112121112121222121121221212121221122121112122111111111111111111111111111111111111111111111111", "positions_angstrom": [[7.221, 4.8, 9.221], [0.243, 2.495, 13.083], [7.158, 7.943, 18.534], [2.037, 9.645, 12.775], [0.617, 8.298, 5.858], [5.634, 7.336, 8.539], [4.16, 1.151, 11.251], [6.863, 6.361, 8.989], [8.851, 9.824, 11.241], [8.092, 10.269, 7.935], [0.619, 5.64, 5.994], [4.773, 7.932, 9.731], [3.835, 1.949, 5.368], [0.667, 4.243, 6.824], [4.625, 6.351, 7.713], [8.202, 0.136, 6.34], [4.425, 3.103, 7.61], [7.179, 9.641, 5.528], [0.771, 4.534, 8.423], [8.822, 2.155, 8.569], [4.677, 1.736, 8.448], [6.158, 4.304, 10.355], [8.435, 2.931, 7.202], [4.044, 10.089, 10.838], [6.295, 3.701, 12.995], [3.022, 5.953, 11.619], [0.391, 5.859, 13.349], [1.352, 7.004, 6.454], [7.817, 1.752, 6.217], [5.42, 7.312, 5.367], [9.778, 3.491, 6.502], [7.726, 8.97, 12.111], [3.579, 0.453, 6.011], [4.091, 4.806, 11.928], [2.006, 3.444, 6.392], [3.561, 8.612, 10.539], [9.753, 10.49, 5.86], [1.272, 7.04, 8.088], [2.618, 5.751, 10.058], [5.799, 8.831, 5.933], [4.833, 10.412, 18.116], [2.869, 7.014, 5.906], [1.074, 0.552, 10.433], [7.788, 0.97, 8.983], [6.238, 1.427, 8.772], [0.658, 9.84, 6.356], [8.68, 4.594, 9.922], [2.009, 0.063, 5.801], [0.171, 6.28, 10.291], [0.725, 9.852, 7.965], [7.987, 0.45, 10.471], [3.442, 0.896, 20.245], [3.978, 0.544, 7.589], [3.627, 3.347, 6.214], [9.404, 5.583, 10.956], [2.078, 8.681, 9.904], [5.976, 8.555, 7.526], [4.214, 4.76, 5.615], [7.401, 4.099, 7.725], [2.458, 7.789, 14.938], [3.5, 7.546, 11.835], [3.946, 1.954, 9.862], [5.716, 4.729, 11.901], [1.256, 5.881, 9.198], [6.852, 9.115, 15.574], [1.851, 5.828, 12.704], [0.816, 9.697, 9.593], [9.933, 4.917, 12.356], [4.566, 9.791, 5.45], [4.319, 6.324, 6.11], [7.12, 4.066, 19.55], [8.431, 6.75, 11.377], [6.736, 4.398, 26.101], [9.323, 2.645, 27.2], [4.073, 9.648, 27.193], [4.735, 9.83, 20.236], [9.325, 9.645, 27.197], [8.176, 0.899, 27.625], [5.327, 6.146, 25.617], [2.605, 6.147, 25.812], [1.489, 4.398, 26.104], [5.339, 6.046, 23.457], [0.362, 4.948, 14.708], [7.559, 0.716, 21.937], [9.322, 6.144, 27.199], [5.367, 4.401, 27.576], [0.468, 2.199, 15.858], [1.25, 5.938, 21.78], [0.116, 7.9, 27.566], [9.284, 3.711, 20.95], [5.841, 8.11, 19.54], [1.489, 7.898, 26.096], [6.539, 4.405, 23.85], [8.175, 4.398, 27.628], [6.413, 0.161, 15.303], [0.116, 4.394, 27.574], [6.861, 1.87, 17.383], [6.699, 2.571, 22.014], [10.362, 2.303, 20.28], [6.221, 1.836, 13.666], [0.779, 0.263, 19.164], [6.738, 7.893, 26.098], [9.444, 2.065, 18.39], [2.602, 2.65, 25.816], [1.354, 0.62, 23.918], [3.934, 6.833, 22.029], [8.185, 2.067, 14.154], [0.078, 2.64, 25.618], [2.332, 4.282, 22.343], [7.857, 6.144, 25.806], [6.005, 7.897, 23.929], [5.323, 2.656, 25.617], [6.739, 0.898, 26.098], [2.602, 9.649, 25.805], [5.185, 9.766, 23.553], [5.365, 0.9, 27.565], [5.186, 2.693, 23.507], [2.658, 0.945, 22.384], [8.176, 7.891, 27.625], [9.308, 7.895, 24.046], [7.852, 2.65, 25.811], [2.926, 7.902, 27.623], [6.489, 0.868, 23.888], [4.073, 2.65, 27.202], [9.009, 0.274, 23.141], [1.487, 0.898, 26.098], [2.864, 1.649, 17.537], [2.926, 0.896, 27.624], [9.879, 9.108, 10.184], [0.075, 9.649, 25.612], [5.367, 7.898, 27.569], [3.227, 2.72, 19.419], [10.498, 9.62, 23.483], [2.925, 4.401, 27.633], [4.074, 6.148, 27.202], [7.601, 4.348, 21.737], [5.325, 9.644, 25.61], [1.192, 10.043, 21.618], [3.965, 4.545, 23.591], [1.205, 4.592, 23.945], [0.082, 6.143, 25.619], [4.894, 9.865, 13.236], [0.116, 0.893, 27.572], [7.849, 9.645, 25.816], [10.23, 7.308, 13.595], [4.841, 2.284, 15.082], [8.309, 8.746, 14.955], [1.371, 7.887, 23.93], [6.218, 9.742, 21.795], [1.008, 8.614, 20.295], [6.1, 6.254, 12.318], [3.751, 8.797, 14.102], [0.35, 10.246, 14.664], [4.014, 1.006, 23.89], [3.223, 4.605, 20.377], [1.276, 9.652, 16.954], [4.346, 6.439, 20.201], [8.014, 5.734, 14.212], [0.774, 1.142, 17.43], [6.108, 5.708, 21.531], [3.759, 9.684, 22.132], [9.442, 3.484, 14.669], [1.286, 2.929, 18.941], [6.846, 8.902, 17.195], [7.701, 7.272, 13.248], [9.021, 0.797, 20.545], [3.821, 2.664, 22.01], [8.621, 3.936, 16.302], [0.073, 8.662, 15.561], [9.698, 0.045, 12.392], [4.775, 5.821, 18.536], [5.882, 8.043, 14.82], [7.986, 0.453, 18.466], [3.233, 8.402, 19.857], [5.619, 1.412, 11.87], [3.03, 1.622, 12.323], [1.386, 2.535, 21.651], [4.787, 3.092, 18.259], [1.105, 0.815, 12.616], [10.464, 6.467, 23.333], [8.835, 5.435, 22.874], [0.748, 7.323, 19.103], [3.622, 10.294, 15.543], [7.4, 6.418, 18.152], [10.14, 8.169, 21.733], [8.315, 8.897, 19.183], [6.648, 4.335, 17.775], [4.772, 1.163, 16.689], [10.26, 7.207, 16.511], [6.561, 0.645, 19.824], [9.252, 10.434, 17.061], [6.019, 4.668, 16.162]]}, "structure_after_r2SCAN": {"cell_angstrom": [10.5, 10.5, 33.0], "elements": "Si O Si O O Si Si O Si O O O O Si O Si O O O O Si O Si O O Si Si Si O O O O Si O O Si O O O Si O O O Si O Si O O O O O O O Si Si O O O O O O O Si Si Si O Si O O Si O O Hf Hf Hf Hf Hf O O O Hf Hf O Hf Hf O O O O O O Hf O O O O O O Hf Hf O Hf O O O O O O Hf O O O Hf O Hf O Hf Hf O O O O O Hf O Hf O O O O O Hf Hf O Hf Hf O O O O O O O O O O O O O U O U O O O O U O U O O U O O U O O O U O O O U O O O O O U U O O O O O O U U O O O O", "tags": "111100101001000000000101111000010101001010100010101100110001111111110011222122222111221121121212111112121112121222121121221212121221122121112122111111111111111111111111111111111111111111111111", "positions_angstrom": [[7.221, 4.8, 9.224], [0.26, 2.49, 13.19], [7.111, 8.009, 18.516], [2.03, 9.613, 12.783], [0.617, 8.298, 5.858], [5.634, 7.336, 8.539], [4.172, 1.13, 11.273], [6.863, 6.361, 8.989], [8.854, 9.822, 11.247], [8.092, 10.269, 7.935], [0.619, 5.64, 5.994], [4.778, 7.934, 9.735], [3.835, 1.949, 5.368], [0.667, 4.243, 6.824], [4.625, 6.351, 7.713], [8.202, 0.136, 6.34], [4.425, 3.103, 7.61], [7.179, 9.641, 5.528], [0.771, 4.534, 8.423], [8.822, 2.155, 8.569], [4.677, 1.736, 8.448], [6.16, 4.317, 10.373], [8.435, 2.931, 7.202], [4.023, 10.089, 10.824], [6.262, 3.697, 13.002], [3.004, 5.944, 11.62], [0.394, 5.887, 13.371], [1.352, 7.004, 6.454], [7.817, 1.752, 6.217], [5.42, 7.312, 5.367], [9.778, 3.491, 6.502], [7.733, 8.978, 12.106], [3.579, 0.453, 6.011], [4.087, 4.817, 11.943], [2.006, 3.444, 6.392], [3.558, 8.606, 10.537], [9.753, 10.49, 5.86], [1.272, 7.04, 8.088], [2.595, 5.728, 10.066], [5.799, 8.831, 5.933], [4.752, 10.405, 18.156], [2.869, 7.014, 5.906], [1.065, 0.524, 10.465], [7.788, 0.97, 8.983], [6.238, 1.427, 8.772], [0.658, 9.84, 6.356], [8.673, 4.584, 9.938], [2.009, 0.063, 5.801], [0.15, 6.287, 10.279], [0.725, 9.852, 7.965], [8.022, 0.47, 10.476], [3.425, 0.936, 20.277], [3.978, 0.544, 7.589], [3.627, 3.347, 6.214], [9.414, 5.56, 10.968], [2.075, 8.668, 9.9], [5.976, 8.555, 7.526], [4.214, 4.76, 5.615], [7.401, 4.099, 7.725], [2.35, 7.806, 15.02], [3.487, 7.53, 11.818], [3.99, 1.957, 9.892], [5.711, 4.738, 11.913], [1.242, 5.881, 9.195], [6.864, 9.16, 15.558], [1.862, 5.849, 12.739], [0.81, 9.675, 9.589], [9.981, 4.911, 12.364], [4.566, 9.791, 5.45], [4.319, 6.324, 6.11], [7.069, 4.146, 19.579], [8.43, 6.715, 11.415], [6.752, 4.475, 26.17], [9.34, 2.722, 27.269], [4.089, 9.724, 27.262], [4.746, 9.894, 20.315], [9.342, 9.722, 27.266], [8.193, 0.975, 27.694], [5.343, 6.223, 25.686], [2.622, 6.224, 25.881], [1.506, 4.475, 26.173], [5.351, 6.114, 23.54], [0.366, 5.003, 14.748], [7.529, 0.785, 22.011], [9.339, 6.221, 27.268], [5.383, 4.478, 27.645], [0.38, 2.354, 15.949], [1.286, 6.01, 21.834], [0.133, 7.977, 27.635], [9.25, 3.72, 20.972], [5.821, 8.158, 19.556], [1.506, 7.975, 26.165], [6.555, 4.486, 23.891], [8.192, 4.475, 27.697], [6.406, 0.178, 15.2], [0.132, 4.47, 27.643], [6.828, 1.788, 17.41], [6.697, 2.648, 22.074], [10.385, 2.332, 20.372], [6.222, 1.86, 13.739], [0.659, 0.328, 19.265], [6.755, 7.97, 26.167], [9.41, 2.112, 18.437], [2.619, 2.727, 25.885], [1.371, 0.696, 23.98], [3.937, 6.868, 22.094], [8.186, 2.104, 14.191], [0.094, 2.717, 25.687], [2.345, 4.363, 22.411], [7.873, 6.221, 25.875], [6.006, 7.965, 23.981], [5.34, 2.733, 25.685], [6.756, 0.975, 26.167], [2.619, 9.726, 25.873], [5.199, 9.831, 23.63], [5.382, 0.976, 27.634], [5.186, 2.768, 23.572], [2.669, 1.005, 22.454], [8.193, 7.968, 27.694], [9.306, 7.966, 24.052], [7.868, 2.726, 25.88], [2.942, 7.978, 27.692], [6.508, 0.928, 23.941], [4.09, 2.726, 27.271], [9.035, 0.344, 23.145], [1.503, 0.974, 26.167], [2.827, 1.656, 17.528], [2.942, 0.973, 27.692], [9.877, 9.096, 10.192], [0.091, 9.726, 25.681], [5.383, 7.975, 27.638], [3.237, 2.775, 19.507], [10.52, 9.704, 23.557], [2.942, 4.478, 27.702], [4.091, 6.225, 27.271], [7.6, 4.427, 21.784], [5.342, 9.72, 25.678], [1.214, 10.117, 21.688], [3.977, 4.601, 23.651], [1.196, 4.661, 23.99], [0.098, 6.22, 25.688], [4.837, 9.64, 13.172], [0.133, 0.97, 27.641], [7.865, 9.722, 25.885], [10.211, 7.331, 13.599], [4.817, 2.271, 15.148], [8.337, 8.792, 14.966], [1.374, 7.967, 23.982], [6.232, 9.785, 21.862], [1.006, 8.701, 20.338], [6.114, 6.252, 12.371], [3.712, 8.682, 14.137], [0.478, 10.359, 14.753], [4.029, 1.088, 23.945], [3.244, 4.658, 20.419], [1.304, 9.652, 17.101], [4.37, 6.482, 20.27], [8.065, 5.71, 14.191], [0.762, 1.153, 17.463], [6.106, 5.797, 21.558], [3.78, 9.753, 22.192], [9.479, 3.496, 14.695], [1.293, 2.911, 19.002], [6.814, 9.002, 17.189], [7.718, 7.28, 13.269], [8.972, 0.857, 20.572], [3.835, 2.726, 22.026], [8.565, 3.92, 16.286], [0.078, 8.752, 15.629], [9.716, 0.034, 12.412], [4.768, 5.835, 18.595], [5.947, 8.021, 14.828], [8.042, 0.521, 18.56], [3.248, 8.401, 19.962], [5.604, 1.317, 11.981], [3.022, 1.616, 12.334], [1.384, 2.609, 21.723], [4.771, 3.076, 18.275], [1.112, 0.793, 12.625], [10.471, 6.52, 23.416], [8.815, 5.531, 22.876], [0.74, 7.389, 19.18], [3.698, 10.204, 15.536], [7.335, 6.487, 18.107], [10.172, 8.242, 21.749], [8.294, 8.926, 19.164], [6.601, 4.386, 17.809], [4.746, 1.15, 16.748], [10.18, 7.32, 16.572], [6.527, 0.677, 19.877], [9.332, 10.474, 17.068], [5.942, 4.7, 16.207]]}, "run_times": ["melt and quench of 2 cells with the learned potential PET-MAD, 64 runs (192 atoms): 3,184 to 7,906 s each on 4 vCPUs (AMD EPYC, Intel Xeon).", "r²SCAN relaxation, 128 runs (192 atoms): 1,016 to 10,690 s each on 16 vCPUs (AMD EPYC, Intel Xeon).", "HSE06 single point, 4 runs (192 atoms): 844 to 1,442 s each on 16 vCPUs (AMD EPYC)."]}